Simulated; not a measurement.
{"film": "amorphous In–Zn oxide (In:Zn = 1:3)", "defect": "two H in an oxygen vacancy", "method": "Plane-wave PAW DFT in VASP 6.6.1, with the potentials In_d, Ga_d_GW, Zn, O and H, at 450 eV, in a periodic amorphous cell of about 72 metal atoms, made self-consistent at the one k-point (¼, ¼, ¼). Each run begins with a rough one in PBEsol, which in a charged cell gives a BRMIX warning, as it starts from neutral atoms. Every run is a single point at a structure that r²SCAN relaxed in our DFT code, in a cell that a learned potential had quenched. A defect's structure is a minimum from a search about one site. It needn't be the lowest there, nor its charge the stable one. The cell has one defect for about 100 O, and a uniform background cancels any charge. Its O are matched to the perfect film's by the least movement, which also names any vacant site, and a distance from the defect is from the nearest of that site and its H. r²SCAN and LAK are meta-GGAs, and HSE06 is a screened hybrid. A shift is a core electron's binding energy, as XPS sees it, less its element's mean in the perfect cell. An initial-state shift has no hole, and is that of the depth of r²SCAN's 1s level, for the metals too. A shift with the hole comes from the cost in total energy of taking an electron from one atom's O 1s, In 3d, Ga 2p or Zn 2p shell and out of the cell, while the valence electrons relax, without spin, and the atoms and the other core electrons are held. That cost less the 1s level's depth is set against its mean over eight O, or two atoms of that metal, drawn at random from the perfect cell, and the difference is added to the initial-state shift. A defect's cell is aligned with the perfect one on the levels of the half of the atoms that lie furthest from the defect. The atoms described are any hydroxyl's O, the nearest metal to any H on metal and, where electrons are trapped, the nearby metal or pair of metals whose spheres gain most s electrons in r²SCAN. Beside an H, those must also match the metals that hold the electrons in our DFT code. If that leaves no O or no metal, the most changed one is added, which is that within 4 Å whose 1s level the defect moves most, up or down. In, Ga and Zn count as bonded to O within 2.65, 2.35 and 2.5 Å, and to H within 2.45, 2.2 and 2.25, and H to O within 1.3.", "film's_making": "The film is modelled by 7 cubic, periodic and stoichiometric cells of 153 atoms, with no surface and no hydrogen of their own. A learned potential cooled each from a melt, at 30 K/ps from 1,900 to 700 K, at no pressure. Most compositions were cooled more slowly, but those like this one then tend to crystallise. 3 more of this film's cells were dropped for beginning to crystallise. r²SCAN relaxed the cells to zero pressure, though a cube keeps a shear stress of about 1 GPa, and aged them: it put a vacancy (neutral, and +2) or a proton at each O, or a hydride beside each metal atom, relaxed, undid that and relaxed again, and kept any form that was over 0.04 eV lower with no O–O or metal–metal bond. A wider search can still find lower ones. A sputtered or ALD film isn't made so, and its structure may differ.", "known_errors": "An initial-state shift can have the wrong sign beside a defect: in our first 450 or so defects, r²SCAN's hole added 0.4 to 1.0 eV at a hydroxyl, and took 0.3 to 1.0 eV from a metal with trapped electrons, 0.2 ± 0.1 from a hydride's metal and 0.1 ± 0.2 from an O beside a vacancy. Beside a charged defect that was alone, with no free carriers, the shifts would be roughly 0.2 eV higher for each positive charge and lower for each negative one, which can be 100% of them, and that isn't added. The few drawn atoms leave the zero of the shifts with a hole unsure by about 0.04 eV, or 8% of a shift of 0.5 eV. In five defects' cells, a cutoff of 600 eV or four k-points moved r²SCAN's shifts by at most 0.01 eV, or 2% of their mean size. Between gases, such shifts were within about 5% of those of PySCF with all electrons, though each metal had only two or three gases. No larger cell was tried, and no second code has repeated a film.", "lab_check": "Against hydroxyls' measured O 1s shifts in eight crystalline hydroxides and oxyhydroxides, r²SCAN's were 14% (0.16 eV) off on average, mostly too small, which passes our bar of 25%. LAK's and HSE06's were 12% off. In amorphous InGaZnO₄, ZnGa₂O₄ and ZnAl₂O₄, seven separations of O 1s from a metal's line, less the same in that metal's own oxide, were 92% (0.23 eV) off in r²SCAN, which misses that bar, though the sources themselves scatter by 0.1 to 0.3 eV. The shifts of metal–metal bonds in GaSe and InSe had the right sign and were 33% too small, but are too few for a test. No shift at a vacancy or a hydride was checked.", "series": "XPS shifts: pairs of H in oxygen vacancies in amorphous In–Zn oxide (In:Zn = 1:3)", "cell": {"name": "cell 1, site 129", "atoms_with_no_defect": "In18 Zn54 O81", "side_Å": 12.35, "film's_density_g/cm³": 6.03}, "charge": "+2", "hydrogen_is": "one H on metal and a hydroxyl", "metals_about_the_vacant_site_in_the_perfect_film": "In3Zn", "atoms_within_4_Å_of_the_defect_or_described_below,_by_their_numbers_in_this_cell,_xyz_in_Å": "the vacant site: -0.20 0.28 -0.51; H 152: 0.00 0.00 0.00; H 153: 2.54 1.34 2.50; O 74: 1.69 1.36 2.03; Zn 24: -1.17 0.24 1.30; In 6: 1.85 0.10 0.09; O 87: 3.46 -0.39 3.27; O 118: 4.36 2.30 3.13; In 17: -0.05 -0.35 -2.57; O 132: -1.84 0.51 -2.10; Zn 69: 3.07 3.71 2.63; Zn 39: 0.37 1.20 3.63; O 136: -0.87 2.24 0.80; In 12: 4.90 0.63 1.92; In 8: -1.74 2.35 -1.13; O 119: 1.83 -0.86 -1.84; O 143: -1.29 -2.30 -0.58; Zn 64: 1.71 -1.24 2.91; Zn 18: 1.02 2.87 0.75; Zn 71: -2.72 -0.92 -1.05; O 92: 1.48 0.93 5.18; O 120: 1.96 -1.88 1.06; O 78: -0.27 -0.46 2.87; O 140: 2.02 2.17 -0.76; O 134: 3.92 0.38 0.07; O 111: -2.96 -0.22 0.77; Zn 60: 3.27 0.07 5.21; In 1: 0.56 -3.22 0.25; O 149: 1.40 4.39 1.86; O 80: -0.28 2.97 -2.57; O 85: 2.38 4.08 4.50; Zn 25: 2.33 2.66 5.80; O 99: -0.63 2.81 3.74; O 98: -0.77 -3.09 1.97; O 142: 0.79 0.61 -4.18; Zn 43: 5.58 1.86 4.84; O 106: -1.08 -1.91 -3.60; Zn 48: -2.45 -2.98 0.84", "atoms": [{"line": "O 1s of atom 74", "is": "a hydroxyl's O", "neighbours_(and_how_many_O_each_metal_has)": "Zn at 2.08 Å (4 O), Zn at 2.09 Å (4 O), In at 2.32 Å (5 O); H at 0.974 Å", "from_the_defect_Å": 0.97, "in_the_perfect_film": "Zn at 1.97 Å (4 O), Zn at 2.04 Å (4 O), Zn at 2.06 Å (4 O), In at 2.26 Å (6 O)", "moved_from_there_Å": 0.28, "initial-state_shift_in_r²SCAN_eV": 0.88, "of_which_the_change_from_the_perfect_film_eV": 1.24, "shift_with_the_hole_eV": {"r²SCAN": 1.56, "LAK": 1.73, "HSE06": 1.58}}, {"line": "Zn 2p of atom 24", "is": "the nearest metal to an H on metal", "neighbours": "O at 1.92, 1.94 and 2.09 Å; H at 1.76 Å; nearest metal Zn at 2.95 Å", "from_the_defect_Å": 1.76, "in_the_perfect_film": "O at 1.95, 1.97, 2.02 and 2.14 Å; nearest metal Zn at 2.97 Å", "moved_from_there_Å": 0.1, "initial-state_shift_in_r²SCAN_eV": 0.55, "of_which_the_change_from_the_perfect_film_eV": 0.39, "shift_with_the_hole_eV": {"r²SCAN": 0.25, "LAK": 0.23, "HSE06": 0.25}}], "other_atoms_within_4_Å": {"columns": "the atom (and its neighbours), its distance from the defect in Å, its initial-state shift in r²SCAN, and the change in that from the perfect film, in eV", "rows": ["In 6 (5 O and 1 H, was 6 O) 1.85 0.14 0.25", "O 87 (In2Zn2) 2.11 -0.01 0.10", "O 118 (InZn3) 2.15 0.03 -0.01", "In 17 (4 O, was 5 O) 2.16 0.40 0.23", "O 132 (In2Zn, was In2Zn2) 2.30 0.23 0.06", "Zn 69 (4 O) 2.43 0.51 0.26", "Zn 39 (4 O) 2.45 -0.07 0.17", "O 136 (InZn3) 2.46 0.57 0.42", "In 12 (5 O) 2.54 0.20 0.06", "In 8 (5 O, was 6 O) 2.66 0.10 0.04", "O 119 (In3Zn, was In3Zn2) 2.68 -0.01 0.04", "O 143 (InZn3) 2.70 0.01 -0.01", "Zn 64 (4 O) 2.75 0.10 -0.04", "Zn 18 (4 O) 2.78 0.28 0.32", "Zn 71 (4 O) 2.84 0.17 -0.29", "O 92 (Zn4) 2.91 0.20 0.10", "O 120 (In2Zn2) 2.92 0.35 -0.10", "O 78 (InZn3) 2.92 0.09 -0.05", "O 140 (InZn3) 2.93 -0.05 0.30", "O 134 (In3Zn) 2.95 0.14 0.17", "O 111 (InZn2, was InZn3) 3.06 -0.09 -0.06", "Zn 60 (4 O) 3.08 0.08 0.06", "In 1 (5 O) 3.28 0.27 -0.05", "O 149 (InZn3) 3.31 0.38 0.31", "O 80 (InZn3) 3.39 0.17 0.19", "O 85 (InZn3) 3.40 0.36 0.17", "Zn 25 (4 O) 3.56 0.14 0.04", "O 99 (InZn3) 3.70 0.24 0.18", "O 98 (In3Zn) 3.74 -0.21 -0.12", "O 142 (InZn3) 3.82 0.26 0.07", "Zn 43 (4 O) 3.87 0.44 0.07", "O 106 (InZn3) 3.88 0.42 0.00", "Zn 48 (4 O) 3.94 0.07 0.00"]}, "initial-state_shifts_in_r²SCAN_of_the_cell's_79_O_other_than_a_hydroxyl's": {"mean_change_from_the_perfect_film_of_the_19_within_4_Å_eV": 0.09, "greatest_eV": {"here": 0.67, "at_the_same_sites_in_the_perfect_film": 0.66}, "number_over_+0.8_eV": {"here": 0, "at_the_same_sites_in_the_perfect_film": 0}}, "rough_addition_to_the_shifts_beside_the_defect_if_it_were_alone,_with_no_background_or_free_carriers,_as_a_point_charge_in_the_film's_calculated_static_permittivity_eV": 0.42, "mean_seconds_for_one_hole_on_16_vCPUs,_with_the_last_two_starting_from_r²SCAN's_orbitals": {"the start in PBEsol": 181, "r²SCAN": 302, "LAK": 548, "HSE06": 1868}, "run_times": ["r²SCAN ground state, with core levels and field gradients, in VASP, 2 runs (153 to 154 atoms): 387 to 464 s each on 16 vCPUs (AMD EPYC).", "single points with a core hole in r²SCAN, then LAK, then HSE06, in VASP, 2 runs (154 atoms): 2,224 to 3,577 s each on 16 vCPUs (AMD EPYC, Intel Xeon).", "LAK ground state, with core levels and field gradients, in VASP (154 atoms): 821 s on 16 vCPUs (AMD EPYC).", "HSE06 ground state, with core levels and field gradients, in VASP (154 atoms): 2,618 s on 16 vCPUs (AMD EPYC)."]}